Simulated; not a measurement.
{"formula": "BaCo(AsO4)2", "space_group": "R-3", "property": "magnetocrystalline anisotropy and orbital moments", "method": {"name": "r²SCAN with spin–orbit coupling, by second variation with a local stand-in for r²SCAN's exchange–correlation kernel in the spins' response", "program": "dft", "known_error": "Our tests hardly cover such a crystal, and so don't give its error."}, "notes": ["These values belong to the calculated collinear order, which may well not be the real one, and another order would have others.", "Spin–orbit coupling is added to the collinear state by second variation. In r²SCAN the spin moments within atomic spheres are Co ±0.79 μB. This calculation leaves out the U, so its moments and gap differ from the ground state's. Without spin–orbit coupling, and on a rough k-mesh, the gap is about 0.7 eV.", "Orbital moments are means over a site's atoms, within atomic spheres, in second variation, and positive where parallel to the atom's spin.", "The finest k-mesh has 576 points, with 173 empty bands and a smearing of 0.05 eV.", "The anisotropy is for 0 K, and includes the dipolar energy. We haven't tested the orbital moments against measurements.", "The remaining notes are on the crystal's structure and ground state.", "In our tests on oxides, the gap in r²SCAN with a U missed measured ones by 0.5 eV on average, and was about as often too wide as too narrow.", "r²SCAN+U can choose the wrong magnetic order, or give one to a crystal that really has none."], "caution": "Some of these results are doubtful; see the notes after them.", "structure": {"cell": {"a": 4.839, "c": 23.159}, "sites": [["Ba", "3a", 0, 0, 0], ["Co", "3b", 0, 0, 0.5], ["As", "6c", 0, 0, 0.2324], ["O", "6c", 0, 0, 0.3046], ["O", "18f", 0.0044, 0.3143, 0.4529]], "relaxed_in": "r²SCAN+U (U = 2.3 eV on Co)", "starting_structure": "a calculated one from the Alexandria database"}, "values": {"anisotropy_constant_MJ_per_m3": 0.0089, "anisotropy_energy_meV_per_magnetic_atom": 0.0087, "easy_axis": "[−0.07 1 −0.05]", "hard_axis": "[1 0.59 0.03]", "direction_is_clear_of_the_known_error": false, "orbital_moments_μB": {"spins along [−0.07 1 −0.05]": {"Co": 0.042}, "spins along [3 −2 −3]": {"Co": 0.017}}}, "ground_state": {"method": "r²SCAN+U", "program": "dft", "energy_above_hull_meV_per_atom": 89, "magnetic_order": "antiferromagnetic"}, "notes_on_the_results": {"notes": ["In the calculated order, spins are opposed in 2/3 of the Co–Co pairs at 4.84 Å. The real crystal's pattern can be another.", "These values may be far off, even in sign, since it is an insulator whose Co has 3 of one spin's d orbitals, and 2 of the other's, over 80% full.", "The easiest direction comes out as [−0.07 1 −0.05]. Spins along [3 −2 −3] cost 0.0087 meV per magnetic atom more, and along [1 0.59 0.03], the hardest, 0.0100. The barrier between the first two is K = 0.0089 MJ/m³. K is less than semilocal functionals usually miss by in an insulator, so which direction is easier isn't settled. The order has less symmetry than the crystal, and this is for the domain whose spins are reversed by the shortest step along [110] and kept by that along b.", "In meV per magnetic atom, the energy along [3 −2 −3] less that along [−0.07 1 −0.05] is made of +0.0081 from spin–orbit coupling in second variation and +0.0006 from the dipolar fields of every atom's moment, an anion's too (without a sample's shape). Half the change in each element's spin–orbit energy is Ba +0.0008, Co +0.0286, As +0.0046, O −0.0144. That splits what two elements cause together equally between them, and would add up to the first part if second order were exact. Here the shares add up to +0.0196, which is far from it, so they are at best a rough guide to which element causes the anisotropy.", "The elements' parts add up to far more than the first part, as second order isn't enough, so second variation may be far off a self-consistent result."]}, "run_times": {"this_property": ["r²SCAN single point with force-theorem magnetic anisotropy, 3 runs (24 atoms, spin-polarised): from 48 s (40 k-points) to 5.9 min (72 k-points, 576-point k-mesh for the non-self-consistent bands) on 16 vCPUs (AMD EPYC), summing to 7.8 min.", "pymatgen, Ewald sums of magnetic dipoles: 1 s on 4 vCPUs (AMD EPYC).", "Together these used 2.1 vCPU-hours."]}}